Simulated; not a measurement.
{"formula": "Eu(NO3)3", "space_group": "P2_1/c", "property": "effective masses", "method": {"name": "r²SCAN+rVV10 without spin–orbit coupling or phonons, as the bare bands' conductivity masses, averaged over each edge's carriers at 300 K", "program": "The DFT code and BoltzTraP2 26.3.1"}, "notes": ["The layers lie in the bc plane.", "A carrier's mass is the harmonic mean over directions.", "The distance to the next band is the least at one k-point, among the states within 0.1 eV of the edge.", "A density-of-states mass is that of one band with both spins which would hold as many carriers.", "Spin–orbit coupling on its heavy atoms can change the masses markedly.", "The moments are held in their order, which a real crystal may have lost at 300 K. Another order, even of nearly the same energy, can halve or double a heavy mass.", "Values are capped at 50 mₑ. A heavier mass is only rough, and the interpolation's noise can make it far too light.", "Coordinates of k are in the reciprocal axes of the conventional cell.", "The remaining notes are on the crystal's structure and ground state.", "r²SCAN puts Eu's filled 4f levels too high, which narrows the gap of a compound of divalent Eu or closes it, and its volume can be 5% too small. It also binds trivalent Eu too weakly, by about 0.6 eV for each Eu atom beyond its usual error, in our test against measurement.", "Beside the open 4f shell of trivalent Ce, Eu or Yb, the gap in r²SCAN+rVV10 usually opens at the 4f levels, and was 4 to 8 times too narrow in our tests on five oxides.", "r²SCAN+rVV10 can choose the wrong magnetic order, or give one to a crystal that really has none."], "caution": "Some of these results are doubtful; see the notes after them.", "structure": {"cell": {"a": 10.928, "b": 6.226, "c": 9.785, "beta": 93.58}, "sites": [["Eu", "4e", 0.2403, 0.179, 0.2119], ["N", "4e", 0.0054, 0.1171, 0.6668], ["N", "4e", 0.2915, 0.7267, 0.1933], ["N", "4e", 0.3835, 0.2121, 0.9687], ["O", "4e", 0.0438, 0.2463, 0.581], ["O", "4e", 0.0767, 0.0712, 0.7694], ["O", "4e", 0.098, 0.5385, 0.8485], ["O", "4e", 0.2207, 0.6841, 0.6044], ["O", "4e", 0.2652, 0.2244, 0.9589], ["O", "4e", 0.3179, 0.5332, 0.1837], ["O", "4e", 0.3368, 0.6636, 0.7908], ["O", "4e", 0.4328, 0.1536, 0.0794], ["O", "4e", 0.439, 0.2392, 0.3676]], "relaxed_in": "r²SCAN+rVV10", "starting_structure": "a calculated one from the Materials Project"}, "values": {"electron_mass_mₑ": 15, "electron_masses_by_direction_mₑ": {"along c": 5.6, "along b": 49, "normal to the bc plane": "over 50"}, "electron_mass_within_layers_mₑ": 10, "electron_density_of_states_mass_mₑ": 11, "effective_density_of_conduction_states_at_300_K_per_cm3": 9.2e+20, "conduction_bottom_at": "near k = (0.29, 0.37, −0.01)", "distance_to_the_next_conduction_band_of_its_spin_eV": 0.0, "distance_to_the_conduction_bottom_of_the_other_spin_eV": 3.25, "hole_mass_mₑ": 6.2, "hole_masses_by_direction_mₑ": {"along b": 2.1, "at 6° from [101]": "over 50", "at 12° from [10−1]": "over 50"}, "hole_mass_within_layers_mₑ": 4.2, "hole_density_of_states_mass_mₑ": 9.9, "effective_density_of_valence_states_at_300_K_per_cm3": 7.8e+20, "valence_top_at": "zone-boundary point k = (0.5, 0, 0)", "distance_to_the_next_valence_band_of_its_spin_eV": 0.0, "distance_to_the_valence_top_of_the_other_spin_eV": 0.32}, "ground_state": {"method": "r²SCAN+rVV10", "program": "dft", "energy_above_hull_meV_per_atom": 0, "magnetic_order": "ferromagnetic", "kind_of_order_is_decided_in_this_method": false}, "notes_on_the_results": {"notes": ["Electrons, whose edge lies at a point near k = (0.29, 0.37, −0.01): 5.60 mₑ along c, 49.3 along b and 1400 normal to the bc plane, with a harmonic mean of 15.0. Within the layers the mass runs from 5.60 mₑ along c to 49.3 along b, with a harmonic mean of 10.1. Their density-of-states mass, that of one band with both spins which would hold as many carriers as all their valleys do, is 11.0 mₑ. At the edge's own wavevector, the next band of its spin lies 0.02 eV higher. Among the states within 0.1 eV of the edge, that vertical distance falls to zero. The other spin's edge lies about 3.25 eV higher.", "Holes, whose edge lies at the zone-boundary point k = (0.5, 0, 0): 2.08 mₑ along b, 330 at 6° from [101] and 750 at 12° from [10−1], with a harmonic mean of 6.19. Within the layers the mass runs from 2.08 mₑ along b to 530 along c, with a harmonic mean of 4.15, or 4.00 with the heavier counted as 50. Their density-of-states mass, that of one band with both spins which would hold as many carriers as all their valleys do, is 9.91 mₑ. At the edge's own wavevector, the next band of its spin lies 0.02 eV lower. Among the states within 0.1 eV of the edge, that vertical distance falls to zero. The other spin's edge lies about 0.32 eV lower.", "HSE06 puts the valence top at zone-boundary point k = (0, 0, 0.5), so the holes' masses may differ from these.", "The gap of these bands, 0.32 eV, is well under HSE06's, 2.82, so their edges may be other states than the real ones, or have other shapes.", "The remaining notes are on the crystal's structure and ground state.", "Its Eu has a moment of about 6 μB, which marks it as trivalent, or nearly so. The real trivalent ion has no moment in its ground state, since its orbital moment, which is left out here, cancels its spin. r²SCAN+rVV10 also puts its one empty majority-spin 4f level at or just above the Fermi level, which closes any real gap or makes it far too narrow.", "The magnetic order is undecided, since the lowest states are too close to rank with confidence."], "on_the_method": {"known_error": "We have no test on magnets or on bands as narrow as its electrons' and holes', whose masses depend strongly on the functional, and whose real carriers often hop as small polarons."}}, "run_times": {"this_property": ["r²SCAN+rVV10 single point with band energies, 8 runs (52 atoms, 64 k-points, spin-polarised): from 59 s (bands at 2 k-points) to 3.4 min (bands at 160 k-points) on 16 vCPUs (AMD EPYC), summing to 21 min.", "BoltzTraP2, band interpolation and Boltzmann transport (52 atoms, 18 bands, 422 irreducible k-points): 6 s on 4 vCPUs (AMD EPYC).", "Together these used 5.6 vCPU-hours."]}}